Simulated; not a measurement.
{"material": "amorphous SiO₂/largely crystalline HfO₂ with an oxide layer of 50% Bi and 50% Sc, at 3.6×10¹⁴ cations/cm²", "family": "thinner and thicker dipole layers between amorphous silica and largely crystalline hafnia", "design": {"dopant": "Sc", "codopant": "Bi", "share": 50, "cations": 4}, "added_cations_1e14_per_cm2": {"Bi": 1.81, "Sc": 1.81}, "method": "Learned potentials made this structure. NEP89 quenched the two films, and PET-MAD relaxed them, and then, with every mass set to 25 u, melted the middle of the stack at 5000 K, held it at 3200 K for 4.5 ps, cooled it to 1400 K in 9 ps and then to 100 K, and relaxed it. r²SCAN at 500 eV (PAW, Γ point, dipole correction) then relaxed it for up to 12 steps, towards 0.12 eV/Å. Atoms tagged 0 stayed where the potentials put them, and those tagged 2 moved as one body. The undoped stacks' and crystalline oxides' values were calculated beforehand in the DFT code, with the same PAW files. A threshold shift is the vacuum step of a blank, which is the same stack with a layer of HfO₂, less this stack's. The blank's layer has as many cations as this one. What HSE06 adds to the blank is taken from a blank with eight. No cell was tested for whether bonds still join the silica to the hafnia.", "check_against_measurements": "At this dose the method failed its check. With La, Al and Y, mean shifts from the blank were 0.165 V off, where predicting no shift gives 0.166, though the three came out in the measured order. From the stack with no layer, which wasn't the check's zero, they were 0.05 V off. The measured values were interpolated or scaled from other doses, and the other elements and quantities are unchecked at this one. No measured shift was compared for Bi. Measured with Sc alone, in other stacks: −0.05 V for a whole film of its oxide, with fixed charge taken out (Adachi et al., ECS Transactions 11(4), 157, 2007).", "limits": "There is no silicon channel, gate metal or fixed charge, and the layer was put at the interface by hand. The potentials have no explicit long-range electrostatics. PET-MAD's energies favour large dipoles more than r²SCAN's do, so it probably exaggerates differences between layers. The slab's free faces can set its gap. The melt's height is fixed by an assumed volume for each oxide, which the added thickness mostly repeats.", "note": "This is one small glass. Its step scatters from glass to glass by 0.6 to 1.2 V, depending on the layer, so only the mean of many is a prediction. A state's shares are as the DFT code divides it among the atoms, and another division would give other shares.", "zero_of_the_shifts": "The blank only adds HfO₂ to HfO₂, which should shift nothing, yet its vacuum step lies 0.21 ± 0.05 V from that of the stack with no layer, for an unknown cause. So the zero of these shifts is unsure by about that much, and those from the blank were mostly more negative than the measured ones.", "threshold_shift_of_all_cells_V": {"mean": -0.332, "standard_error": 0.062, "cells": 126, "mean_from_the_stack_with_no_layer": -0.119}, "r2SCAN": {"vacuum_step_hafnia_less_silica_eV": -0.962, "slab_gap_eV": 4.309, "highest_filled_state_shares": {"O": 0.94, "Si": 0.01, "Hf": 0.04, "Sc": 0.0, "Bi": 0.01}, "lowest_empty_state_shares": {"O": 0.39, "Si": 0.0, "Hf": 0.6, "Sc": 0.0, "Bi": 0.0}, "threshold_shift_V": -0.414, "largest_force_left_eV_per_angstrom": 0.129, "dopants": {"Bi": {"effective_coordination_number": 3.53, "oxygen_bond_angstrom": 2.158, "share_of_its_oxygens_on_Si": 0.14, "share_of_its_oxygens_on_Hf": 0.86}, "Sc": {"effective_coordination_number": 5.55, "oxygen_bond_angstrom": 2.14, "share_of_its_oxygens_on_Si": 0.18, "share_of_its_oxygens_on_Hf": 0.82}}, "Si_O_Si_bridges": 46, "oxygens_on_one_Si": 4, "O_O_bonds": 0}, "structure_from_the_learned_potentials": {"cell_angstrom": [10.5, 10.5, 28.0], "elements": "O O O O Si O O Si O O O Si O O Si O O Si O O O O O O O O O O Si O Si O Si O O Si O Si O O O O Si O Si O O Si O O Si Si Si O O Si O O O O O Si Si O Si Si O Si Si Si O O O O O O O O O O Hf Hf Hf Hf Hf O Hf O O Hf Hf O O O O O O O O Hf O O O Hf Hf O Hf O O Hf Hf O Hf O O Hf O O O O O O Hf O O Hf Hf Hf O O Hf Hf Hf O Hf O O O O O O O O O O Sc Bi Sc O O O O Bi O", "tags": "0100001010110000100011001011011001110111011010101010100011111110001101102121212122212111221212222211221212211112222121111221121121112222111112211111111111", "positions_angstrom": [[1.927, 1.31, 7.734], [8.129, 9.044, 12.759], [3.949, 4.829, 5.963], [0.362, 1.265, 5.613], [1.901, 1.433, 6.101], [4.692, 8.739, 5.479], [6.868, 6.72, 12.321], [2.369, 4.428, 6.093], [1.22, 1.43, 12.372], [0.579, 6.617, 7.536], [1.564, 5.855, 11.943], [2.988, 5.608, 12.783], [9.398, 4.539, 7.314], [5.057, 4.369, 8.163], [8.849, 8.543, 6.158], [2.846, 0.21, 5.586], [0.585, 9.414, 12.127], [0.757, 1.27, 8.85], [10.086, 7.746, 5.437], [2.122, 8.178, 5.958], [9.22, 0.777, 11.978], [9.215, 5.812, 11.688], [7.41, 8.107, 5.526], [7.438, 3.297, 8.539], [5.26, 3.06, 10.298], [5.612, 6.641, 6.772], [4.81, 7.992, 9.756], [2.408, 8.332, 10.592], [5.364, 5.053, 6.732], [0.236, 3.769, 11.982], [4.048, 3.023, 11.355], [6.166, 9.104, 7.597], [8.04, 3.655, 7.062], [6.327, 2.708, 18.418], [0.212, 5.165, 9.666], [8.879, 8.359, 9.342], [9.86, 1.13, 8.046], [0.064, 0.316, 12.772], [2.579, 2.987, 10.713], [0.361, 2.409, 9.879], [2.357, 2.89, 5.539], [8.286, 9.698, 10.068], [7.703, 6.192, 11.089], [6.804, 4.389, 6.251], [1.11, 2.619, 11.286], [1.598, 4.3, 7.548], [4.466, 9.417, 11.915], [5.981, 8.136, 6.289], [6.649, 0.474, 11.714], [1.528, 5.65, 5.338], [5.124, 0.254, 11.26], [9.491, 1.085, 6.458], [6.174, 3.971, 9.328], [8.904, 10.156, 6.007], [3.611, 9.394, 7.785], [0.962, 7.053, 6.019], [4.311, 1.512, 11.968], [10.397, 8.168, 9.888], [7.941, 7.167, 9.836], [1.136, 10.476, 9.751], [6.871, 4.99, 10.365], [8.065, 10.179, 11.631], [3.904, 8.087, 11.141], [8.875, 8.168, 7.732], [4.966, 9.235, 8.676], [0.256, 5.11, 8.052], [3.93, 4.271, 12.383], [0.188, 5.246, 11.295], [3.306, 9.262, 6.185], [1.01, 9.102, 10.591], [5.071, 0.069, 9.635], [8.444, 2.309, 6.238], [2.588, 6.604, 22.6], [2.62, 0.57, 18.726], [2.584, 1.355, 22.603], [5.029, 0.637, 16.765], [6.086, 9.044, 22.659], [0.594, 0.28, 16.988], [4.333, 1.394, 20.649], [0.942, 8.224, 16.827], [9.587, 5.233, 21.128], [4.336, 2.647, 22.233], [0.838, 7.896, 22.23], [9.791, 4.234, 17.126], [7.835, 7.897, 22.23], [2.754, 5.469, 14.378], [0.904, 6.837, 18.45], [9.59, 0.207, 19.055], [7.836, 1.397, 20.648], [0.837, 2.646, 22.231], [0.601, 1.522, 18.528], [2.587, 9.045, 22.662], [9.431, 7.875, 18.37], [0.838, 4.118, 20.842], [0.832, 1.396, 20.647], [2.587, 3.796, 22.66], [9.585, 6.601, 22.601], [7.834, 6.646, 20.646], [3.887, 6.859, 12.193], [2.434, 9.475, 17.207], [6.085, 6.603, 22.6], [9.587, 3.792, 22.654], [2.497, 8.135, 18.846], [2.589, 10.483, 21.134], [7.175, 7.812, 14.064], [6.086, 1.354, 22.603], [6.086, 5.233, 21.13], [7.849, 0.082, 17.0], [2.805, 2.791, 15.026], [7.87, 6.607, 18.556], [4.552, 1.573, 18.486], [7.836, 9.37, 20.843], [6.086, 10.483, 21.133], [9.587, 9.041, 22.654], [6.087, 3.795, 22.657], [7.806, 1.284, 18.556], [4.334, 6.644, 20.644], [7.83, 5.028, 17.298], [4.217, 8.564, 17.112], [1.064, 2.902, 17.032], [4.289, 5.668, 16.848], [4.336, 4.118, 20.843], [4.336, 7.895, 22.23], [2.728, 0.138, 15.481], [6.065, 0.188, 19.052], [7.837, 2.647, 22.231], [6.204, 9.304, 16.714], [5.838, 4.303, 17.228], [4.336, 9.368, 20.844], [5.932, 5.503, 19.015], [2.678, 4.494, 16.194], [4.239, 6.949, 18.49], [9.588, 10.483, 21.131], [0.84, 9.369, 20.844], [2.587, 5.232, 21.13], [7.836, 4.119, 20.842], [6.35, 7.846, 18.145], [9.222, 3.741, 15.327], [9.355, 2.65, 18.331], [9.753, 5.424, 18.973], [6.049, 3.322, 15.47], [9.587, 1.351, 22.603], [0.835, 6.644, 20.646], [2.6, 5.618, 18.973], [0.943, 5.468, 16.835], [9.54, 9.228, 16.887], [7.523, 4.123, 14.118], [1.206, 1.462, 15.39], [10.432, 0.357, 14.354], [5.769, 8.972, 14.814], [3.963, 3.22, 17.487], [8.072, 8.316, 15.869], [4.422, 1.359, 14.826], [7.077, 5.954, 14.87]]}, "structure_after_r2SCAN": {"cell_angstrom": [10.5, 10.5, 28.0], "elements": "O O O O Si O O Si O O O Si O O Si O O Si O O O O O O O O O O Si O Si O Si O O Si O Si O O O O Si O Si O O Si O O Si Si Si O O Si O O O O O Si Si O Si Si O Si Si Si O O O O O O O O O O Hf Hf Hf Hf Hf O Hf O O Hf Hf O O O O O O O O Hf O O O Hf Hf O Hf O O Hf Hf O Hf O O Hf O O O O O O Hf O O Hf Hf Hf O O Hf Hf Hf O Hf O O O O O O O O O O Sc Bi Sc O O O O Bi O", "tags": "0100001010110000100011001011011001110111011010101010100011111110001101102121212122212111221212222211221212211112222121111221121121112222111112211111111111", "positions_angstrom": [[1.927, 1.31, 7.734], [8.351, 8.904, 12.756], [3.949, 4.829, 5.963], [0.362, 1.265, 5.613], [1.901, 1.433, 6.101], [4.692, 8.739, 5.479], [6.909, 6.743, 12.256], [2.369, 4.428, 6.093], [1.138, 1.416, 12.537], [0.579, 6.617, 7.536], [1.585, 5.854, 11.796], [3.031, 5.577, 12.579], [9.398, 4.539, 7.314], [5.057, 4.369, 8.163], [8.849, 8.543, 6.158], [2.846, 0.21, 5.586], [0.719, 9.359, 12.082], [0.757, 1.27, 8.85], [10.086, 7.746, 5.437], [2.122, 8.178, 5.958], [9.249, 0.646, 11.949], [9.21, 5.721, 11.686], [7.41, 8.107, 5.526], [7.438, 3.297, 8.539], [5.232, 2.938, 10.172], [5.612, 6.641, 6.772], [4.866, 7.958, 9.691], [2.44, 8.279, 10.441], [5.364, 5.053, 6.732], [0.296, 3.753, 12.009], [4.02, 2.917, 11.217], [6.166, 9.104, 7.597], [8.04, 3.655, 7.062], [6.692, 2.935, 17.836], [0.182, 5.095, 9.65], [8.88, 8.264, 9.335], [9.86, 1.13, 8.046], [0.054, 0.147, 12.792], [2.524, 2.76, 10.665], [0.269, 2.307, 9.962], [2.357, 2.89, 5.539], [8.205, 9.541, 10.088], [7.706, 6.114, 11.049], [6.804, 4.389, 6.251], [1.068, 2.526, 11.337], [1.598, 4.3, 7.548], [4.429, 9.351, 11.857], [5.981, 8.136, 6.289], [6.663, 0.296, 11.793], [1.528, 5.65, 5.338], [5.155, 0.159, 11.248], [9.491, 1.085, 6.458], [6.159, 3.929, 9.314], [8.904, 10.156, 6.007], [3.611, 9.394, 7.785], [0.962, 7.053, 6.019], [4.337, 1.443, 11.874], [10.396, 8.132, 9.89], [8.02, 6.978, 9.736], [1.147, 10.446, 9.709], [6.809, 4.902, 10.426], [8.093, 10.032, 11.649], [3.918, 8.043, 11.032], [8.875, 8.168, 7.732], [4.966, 9.235, 8.676], [0.256, 5.11, 8.052], [3.909, 4.222, 12.146], [0.196, 5.201, 11.267], [3.306, 9.262, 6.185], [1.051, 9.06, 10.524], [5.118, 0.053, 9.627], [8.444, 2.309, 6.238], [2.916, 6.84, 22.088], [2.95, 0.796, 18.301], [2.912, 1.591, 22.091], [5.14, 0.751, 16.42], [6.414, 9.28, 22.147], [0.982, 0.52, 16.587], [4.661, 1.63, 20.137], [1.268, 8.486, 16.354], [9.915, 5.469, 20.617], [4.664, 2.884, 21.721], [1.165, 8.132, 21.718], [10.067, 4.468, 16.707], [8.163, 8.133, 21.718], [2.848, 5.529, 14.151], [1.191, 7.099, 17.966], [9.918, 0.447, 18.536], [8.163, 1.633, 20.136], [1.164, 2.882, 21.719], [0.949, 1.776, 18.08], [2.915, 9.281, 22.15], [9.842, 8.196, 17.997], [1.166, 4.354, 20.33], [1.16, 1.632, 20.135], [2.915, 4.032, 22.148], [9.913, 6.837, 22.089], [8.161, 6.882, 20.134], [3.961, 6.776, 11.996], [2.79, 9.703, 16.782], [6.412, 6.839, 22.088], [9.914, 4.028, 22.142], [2.804, 8.333, 18.392], [2.917, 10.719, 20.622], [7.324, 7.718, 14.048], [6.414, 1.59, 22.091], [6.414, 5.469, 20.618], [8.16, 0.272, 16.496], [3.108, 2.902, 14.695], [8.225, 6.985, 17.968], [4.906, 1.874, 18.051], [8.164, 9.606, 20.331], [6.414, 10.719, 20.621], [9.915, 9.277, 22.142], [6.415, 4.031, 22.145], [8.148, 1.536, 18.042], [4.662, 6.88, 20.132], [8.194, 5.296, 16.862], [4.519, 8.699, 16.661], [1.386, 3.148, 16.601], [4.585, 5.882, 16.349], [4.664, 4.354, 20.331], [4.664, 8.131, 21.719], [2.954, 0.249, 14.958], [6.423, 0.411, 18.529], [8.165, 2.884, 21.719], [6.451, 9.531, 16.536], [6.206, 4.627, 16.631], [4.664, 9.604, 20.332], [6.232, 5.693, 18.458], [2.914, 4.638, 15.968], [4.547, 7.116, 18.016], [9.916, 10.719, 20.619], [1.168, 9.605, 20.332], [2.915, 5.468, 20.618], [8.164, 4.355, 20.33], [6.551, 8.144, 18.0], [9.427, 3.765, 14.951], [9.694, 2.894, 17.912], [10.05, 5.7, 18.49], [6.339, 3.186, 15.094], [9.914, 1.587, 22.091], [1.163, 6.88, 20.134], [2.895, 5.762, 18.419], [1.157, 5.715, 16.388], [9.923, 9.523, 16.421], [7.732, 4.056, 13.774], [1.494, 1.578, 14.912], [10.442, 0.114, 14.371], [6.11, 9.08, 14.601], [4.292, 3.464, 17.068], [8.236, 8.132, 15.91], [4.722, 1.518, 14.47], [6.952, 5.767, 14.753]]}, "run_times": ["melt and quench of 2 cells with the learned potential PET-MAD, 64 runs (154 atoms): 2,175 to 4,203 s each on 4 vCPUs (AMD EPYC, Intel Xeon).", "r²SCAN relaxation, 128 runs (154 atoms): 75 to 1,168 s each on 16 vCPUs (AMD EPYC, Intel Xeon).", "HSE06 single point, 4 runs (154 atoms): 345 to 671 s each on 16 vCPUs (AMD EPYC, Intel Xeon)."]}